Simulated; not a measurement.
{"formula": "Ni2PdSi2", "space_group": "C2/m", "property": "optical response and colour of a metal", "method": {"name": "r²SCAN", "program": "dft", "known_error": "In our tests on 21 metals, its reflectance near 633 nm missed the measured one by 4 percentage points in the median, but by 19 to 28 in copper, TiN and AuAl₂, and in an earlier test by 38 in VN."}, "notes": ["The spectrum is that of independent particles, without local fields or spin–orbit coupling. The free electrons' damping isn't calculated, but taken as 0.1 eV. The transitions between bands are smeared by 0.1 eV, and their lifetimes, which would smooth peaks and dips, are left out.", "A reflectance is a flat surface's at normal incidence, and the colour is that of its mirror reflection in daylight. They and ε are means over polarisations. The film is free-standing and has that mean ε, and the sunlight is AM1.5G. The sphere is far smaller than the wavelength, and a value for a range is a mean over photon energy.", "The lowest plasmon is taken as the first energy at which ε₁ rises through zero with an ε₂ under 2, or under 5 if that zero is sharp. The strongest peak of energy loss can lie far higher. Over 8 eV ε₁ often grazes zero, so the plasmon can be many eV wide, and another zero could have counted. Its energy hasn't been tested against measurement."], "values": {"unscreened_plasma_energy_of_free_electrons_eV": 3.6, "least_unscreened_plasma_energy_over_polarisations_eV": 2.96, "polarisation_of_plasmon_and_onset": "in the direction in which the crystal conducts best", "lowest_plasmon_eV": 20.09, "interband_onset_eV": null, "reflectance_percent": {"450 nm": 45, "550 nm": 52, "633 nm": 52, "650 nm": 51}, "permittivity_at_633_nm": {"ε1": 3.3, "ε2": 20}, "interband_ε2": {"0.5 eV": 43, "0.75 eV": 42, "1 eV": 41, "1.25 eV": 29, "1.5 eV": 22, "2 eV": 20, "3 eV": 11, "5 eV": 9.6}, "colour_CIELAB": {"L*": 77, "a*": -1, "b*": 7, "C*": 7}, "sunlight_absorbed_by_an_opaque_piece_percent": 45, "daylight_through_a_10_nm_film_percent": 25, "width_of_hyperbolic_range_eV": 0.0, "absorption_of_a_small_sphere_in_water_um2_per_um3": {"400 to 700 nm": 16, "700 to 1350 nm": 5.6}, "mean_interband_ε2_from_800_to_2500_nm": 35}, "structure": {"cell": {"a": 12.19, "b": 2.86, "c": 8.39, "beta": 123.6}, "sites": [["Ni", "4i", 0.0315, 0, 0.1837], ["Ni", "4i", 0.2515, 0, 0.6216], ["Pd", "4i", 0.3403, 0, 0.1952], ["Si", "4i", 0.3732, 0, 0.9385], ["Si", "4i", 0.4195, 0, 0.5532]], "relaxed_in": "r²SCAN", "starting_structure": "a calculated one from the Alexandria database"}, "ground_state": {"method": "r²SCAN", "program": "dft", "energy_above_hull_meV_per_atom": 97, "magnetic_order": "none"}, "notes_on_the_results": {"notes": ["The free electrons' plasma energy is 3.60 eV (4.0 nearly perpendicular to the ab plane, 3.7 along b and 3.0 at 7° from a). The plasmon is given for light polarised in the direction in which the crystal conducts best. That polarisation's ε₁ first rises through zero at 0.55 eV, but with an ε₂ of 39 that is too damped to count as a plasmon. The lowest zero that is sharp, or has little loss, is the plasmon at 20.09 eV.", "For light polarised in the direction in which the crystal conducts best, the ε₂ of the transitions between bands is already over 1 at 0.3 eV, the lowest energy that is looked at, so no onset is given. A clear window, in which it stays under 1 just above the plasmon, is looked for only where the plasmon lies under 5 eV.", "At 633 nm, by axis, ε is −1.1 + 24i at 52° from c, 0.94 + 16i along b and 10 + 20i at 18° from a. Depending on the polarisation, the reflectance runs from 49 to 57%, a contrast of 8 points.", "The absorption of a small sphere of it in water has no strong, clear peak between 0.5 and 5 eV, but rises to 40 μm² per μm³ by 5 eV. The sphere's plasmon needs ε₁ near −3.5 and a small ε₂.", "From 0.46 eV to 3.01 eV, ε₁ is negative for one polarisation and positive for another, and that is the widest of several such stretches. But to count as hyperbolic it has to be larger in size than ε₂ in both, and no such range is 0.05 eV wide. Within that stretch it comes nearest at 0.63 eV, where ε is −20 + 42i along b and 18 + 40i at 48° from c."]}, "run_times": {"this_property": ["r²SCAN single point with independent-particle optics (10 atoms, 480 k-points, 240-point k-mesh for the optics, 133 bands, k·p interpolation between the k-points): 3.7 min on 4 vCPUs (Intel Xeon)."]}}